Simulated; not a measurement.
{"formula": "YPd2In", "space_group": "Fm-3m", "property": "phonon-limited electrical resistivity", "method": {"name": "Harmonic phonons and their coupling to the electrons by linear response in r²SCAN, without spin–orbit coupling, and then the Boltzmann equation, whose result our own script scales to the converged plasma energy", "program": "dft", "known_error": "In our tests it gave 0.35 to 1.6 times the measured resistivities of 37 compounds, and typically 0.85 times."}, "notes": ["The mesh of phonons stands for a supercell 12 Å wide. The electrons' smearing of 0.4 eV, with which the phonons were calculated, can hide a weak charge-density wave. For the sums over the Fermi surface, the phonons and their coupling were interpolated onto a much denser mesh.", "The wire is a square one along an edge of the cubic cell, whose walls scatter every electron diffusely. Wires in other directions may differ: in our two tests on cubic metals, they gave up to 7% more in NiAl, and about twice as much in ReO₃.", "In our tests on 20 superconductors, λ in r²SCAN was typically 1.5 times the value inferred from experiment.", "The remaining notes are on the crystal's structure and ground state.", "A real form can lie above another if it is made at high pressure or temperature. DFT can also misrank two forms, as r²SCAN puts rutile above anatase, and hcp Co above bcc."], "caution": "Some of these results are doubtful; see the notes after them.", "values": {"resistivity_300K_microohm_cm": 22, "resistivity_rise_300K_percent_per_K": 0.34, "resistivity_77K_microohm_cm": 5.1, "resistivity_of_8nm_wire_along_best_of_three_axes_300K_microohm_cm": 33, "current_weighted_mean_free_path_300K_nm": 5.2, "drude_lifetime_300K_fs": 6.3, "electronic_thermal_conductivity_by_wiedemann_franz_300K_W_per_m_K": 33, "plasma_energy_eV": 5.9, "root_mean_square_fermi_speed_1e6_m_per_s": 0.73, "states_of_both_spins_at_fermi_level_per_eV_per_atom": 0.48, "electron_phonon_coupling_lambda": 0.62, "transport_electron_phonon_coupling": 0.69, "phonon_energy_below_which_half_of_the_transport_coupling_lies_meV": 6.3, "phonon_energy_below_which_half_of_the_resistivity_at_77K_lies_meV": 5.9}, "structure": {"cell": {"a": 6.751}, "sites": [["Y", "4a", 0, 0, 0], ["Pd", "8c", 0.25, 0.25, 0.25], ["In", "4b", 0.5, 0.5, 0.5]], "relaxed_in": "r²SCAN", "starting_structure": "a calculated one from the Materials Project"}, "ground_state": {"method": "r²SCAN", "program": "dft", "energy_above_hull_meV_per_atom": 10, "magnetic_order": "none"}, "notes_on_the_results": {"notes": ["In μΩ cm, the resistivity is 1207 times the transport coupling, λ_tr, over the square of the plasma energy in eV, times 0.99 for how fully 300 K excites the phonons, and times 0.95 for the rest: the current favours the states that scatter least, and the bands change within kT of the Fermi level. The rise with temperature and the value at 77 K are by Ziman's formula, which at 77 K lay 10 to 80% above the full Boltzmann equation in our tests.", "The mean free path isn't scaled to the converged plasma energy, and its convergence with the mesh for the Fermi surface wasn't checked. With an eighth of the points on the mesh for the Fermi surface, the resistivity comes out within 1%, and the wire's differs by 1%. The full mesh's density of states is within 3% of the converged one. The phonons' own mesh wasn't refined. At q = (0.5, 0.5, 0.5) in the reciprocal axes of the cell that is given, where a distortion would double the primitive cell, the phonons are merely interpolated, so an instability there could be missed.", "The remaining notes are on the crystal's structure and ground state.", "The crystal lies 10 meV per atom above another structure of this formula, one built by analogy in space group P6_3/mmc."]}, "run_times": {"this_property": ["r²SCAN single point (4 atoms, 5×5×5 k-mesh): 4 s on 4 vCPUs (AMD EPYC).", "r²SCAN relaxation, 2 runs (4 atoms): 5 s (8×8×8 k-mesh, 3 steps) and 10 s (14×14×14 k-mesh, 2 steps) on 4 vCPUs.", "r²SCAN DFPT electron–phonon coupling with its ground state, Boltzmann resistivity and Eliashberg equations (4 atoms, 432 k-points, 16-point q-mesh, 16,000-point fine k- and q-mesh): 5.3 min on 16 vCPUs (AMD EPYC).", "Together these used 87 vCPU-minutes."]}}